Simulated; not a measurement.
{"formula": "BaAl2Te4", "space_group": "I4/m", "property": "band gap", "method": {"name": "HSE06, without phonons or spin–orbit coupling, but for the values that name the coupling", "program": "dft", "known_error": "In our tests on 150 semiconductors to which it gave 1 to 4 eV, HSE06 missed the measured gap by 0.3 eV on average, and was up to about 1 eV too narrow in ionic ones."}, "notes": ["HSE06's band edges were sought on its k-mesh, at points where the ground state's bands lie at or near their edges, and where its own levels pointed to a narrower gap. So a place that symmetry doesn't fix is usually taken from those bands, and is only rough.", "The change that spin–orbit coupling makes to the gap is from HSE06 made self-consistent with it.", "In our tests on 16 gaps under 4 eV, HSE06 with the coupling was 0.2 eV narrower than measured on average, and it can be 1 eV narrower in an ionic crystal.", "Coordinates of k are in the reciprocal axes of the conventional cell.", "The remaining notes are on the crystal's structure and ground state.", "The crystal lies 70 meV per atom above another structure of this formula, a measured one (COD 1536649) in space group P4/nbm."], "structure": {"cell": {"a": 8.665, "c": 6.443}, "sites": [["Ba", "2a", 0, 0, 0], ["Al", "4d", 0, 0.5, 0.25], ["Te", "8h", 0.1951, 0.3609, 0]], "relaxed_in": "r²SCAN+rVV10", "starting_structure": "a calculated one from the Alexandria database"}, "values": {"band_gap_eV": 2.39, "gap_type": "indirect", "valence_top_at": "Γ", "conduction_bottom_at": "zone-boundary point k = (1, 0, 0)", "least_direct_gap_eV": 2.83, "least_direct_gap_at": "near k = (0.42, 0.5, 0)", "band_gap_with_spin_orbit_eV": 2.16, "least_direct_gap_with_spin_orbit_eV": 2.74}, "ground_state": {"method": "r²SCAN+rVV10", "program": "dft", "energy_above_hull_meV_per_atom": 70, "band_gap_eV": 2.1, "band_gap_with_spin_orbit_eV": 1.89, "magnetic_order": "none"}, "run_times": {"this_property": ["HSE06 single point with band energies, 2 runs (7 atoms): 9 s (3×3×3 k-mesh, bands at 2 k-points) and 19 s (45 k-points, bands at 8 k-points) on 16 vCPUs (Intel Xeon).", "HSE06+SOC single point with band energies (7 atoms, 3×3×3 k-mesh, bands at 2 k-points): 56 s on 16 vCPUs (AMD EPYC).", "Together these used 22 vCPU-minutes."]}}